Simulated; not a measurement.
{"formula": "OsO2", "space_group": "Pa-3", "property": "relaxed structure and formation energy", "method": {"name": "r²SCAN", "program": "our DFT code", "known_error": "On oxides and halides in our tests, it missed measured formation enthalpies by 0.07 eV per atom and volumes by 1% on average. Its competing phases and elements may have used one too. Put on one zero, their energies agreed within 0.13 meV per atom in nine of ten, but about one magnetic run in fifty ended in another state."}, "notes": ["A learned potential took the relaxation's first steps, and DFT finished it. No distortion of lower symmetry was looked for, except any that an order of spins or orbitals brings, so the crystal may be unstable against one.", "The values with spin–orbit coupling rest on a further run, with no atom moved. All the others leave it out. In our tests on six compounds, our DFT code and VASP differed by 0.01 eV per atom on average in the coupling's effect on the formation energy.", "The hull is built from a list of measured and predicted phases of these elements, in the same method. Most of those were relaxed by a learned potential and then loosely by DFT, which in a few left the potential's cell as it was.", "In our tests the cohesive energies of 22 transition metals missed by 0.4 eV per atom on average, and a compound carries its elements' errors in proportion.", "The states at the Fermi level are averaged over about 0.1 eV.", "The formation energy is relative to hcp Os and O₂ molecules.", "A real form can lie above another if it is made at high pressure or temperature. DFT can also misrank two forms, as r²SCAN puts rutile above anatase, and hcp Co above bcc."], "values": {"formation_energy_eV_per_atom": -0.973, "energy_above_hull_meV_per_atom": 76, "cohesive_energy_eV_per_atom": 5.57, "band_gap_eV": 0.0, "states_at_fermi_level_per_eV_per_atom": 0.43, "unenhanced_sommerfeld_coefficient_mJ_per_K2_per_mol_of_atoms": 1.01, "density_g_per_cm3": 12.71, "volume_Å3_per_atom": 9.68, "magnetic_order": "none", "formation_energy_with_spin_orbit_eV_per_atom": -0.995, "band_gap_with_spin_orbit_eV": 0.0, "states_at_fermi_level_with_spin_orbit_per_eV_per_atom": 0.41, "dimensions_of_bonding": 3, "is_polar": false, "nearest_neighbours_Å": {"Os–O": 2.0}, "neighbours": {"Os": "6 O at 2.00 Å [OsO₆ octahedron, angles 82 to 98°]", "O": "3 Os at 2.00 Å"}, "shortest_distances_of_other_pairs_Å": {"Os–Os": 3.45}, "lowest_mixture_of_other_formulas": [{"formula": "Os2O5", "space_group": "C2/c", "share_of_atoms": 0.933, "formation_energy_eV_per_atom": -1.088, "structure_is_from": "OQMD"}, {"formula": "Os", "share_of_atoms": 0.067}], "energy_above_that_mixture_meV_per_atom": 43}, "measured": ["Measured on OsO2 (P42/mnm): Sommerfeld coefficient 2.03 mJ/(K² mol of atoms) (roughly, from the heat capacity).", "Measured on OsO2 (P42/mnm): cohesive energy 5.47 eV per atom (heats of formation).", "Measured on OsO2 (P42/mnm): density 11.37 g/cm³ (single crystal).", "Measured on OsO2 (rutile, P42/mnm): density 11.44 g/cm³ (X-ray density).", "Measured on OsO2 (phase not stated): density 11.4 g/cm³ (tetragonal).", "Measured on OsO2 (P42/mnm): formation enthalpy -70.4 kcal/mol, or -1.02 eV/atom (298 K).", "Measured on OsO2 (P42/mnm): formation enthalpy -295.8 kJ/mol, or -1.022 eV/atom (298.15 K, solid-electrolyte emf with DSC heat capacity).", "Measured on OsO2 (P42/mnm): formation enthalpy -70.4 kcal/mol (298 K).", "Measured on OsO2 (P42/mnm): volume 10.75 Å³/atom (diffraction)."], "structure": {"cell": {"a": 4.879}, "sites": [["Os", "4a", 0, 0, 0], ["O", "8c", 0.3491, 0.3491, 0.3491]], "relaxed_in": "r²SCAN", "before_relaxation": {"source": "a calculated one from the Materials Project", "space_group": "Pa-3", "cell": {"a": 4.896}, "sites": [["Os", "4a", 0, 0, 0], ["O", "8c", 0.3495, 0.3495, 0.3495]]}}, "notes_on_the_results": {"notes": ["Through its 6 O, Os shares corners with 12 Os (Os–O–Os 120°).", "The crystal lies 76 meV per atom above another structure of this formula, a measured one (COD 9007542) in space group P4_2/mnm. That structure has a formation energy of −1.048 eV per atom and 10.6 Å³ per atom, and is listed with 6 atoms in its primitive cell. On its own mesh of k-points, that structure's gap is zero in r²SCAN.", "The relaxed crystal is itself among the listed phases, one from the Materials Project, and the Materials Project or the COD lists a sample in its space group.", "No lower state came from starting with parallel or opposed spins."]}, "run_times": {"relaxation_and_ground_state": ["Our DFT code, r²SCAN single point, 7 runs (12 atoms): from 5 s (256 k-points, light settings) to 11 s (250 k-points, spin-polarised, light settings) on 4 vCPUs (AMD EPYC), summing to 57 s.", "Our DFT code, r²SCAN single point, 4 runs (spin-polarised, light settings): from 9 s (24 atoms, 5×5×5 k-mesh) to 19 s (24 atoms, 128 k-points) on 16 vCPUs (AMD EPYC), summing to 59 s.", "Our DFT code, r²SCAN relaxation (12 atoms, 432 k-points, 5 steps): 8 s on 16 vCPUs (AMD EPYC).", "Our DFT code, r²SCAN single point with band energies (12 atoms, 432 k-points, bands at 121 k-points): 14 s on 4 vCPUs (AMD EPYC).", "Our DFT code, r²SCAN single point with density of states (12 atoms, 250 k-points, 2,000-point k-mesh for the density of states): 13 s on 4 vCPUs (AMD EPYC).", "Our DFT code, r²SCAN+SOC single point with density of states (12 atoms, 250 k-points, 2,000-point k-mesh for the density of states): 12 s on 16 vCPUs (AMD EPYC).", "Together these used 27 vCPU-minutes."]}}